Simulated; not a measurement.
{"material": "PdSn on diamond(111)", "family": "contacts to diamond", "design": {"semiconductor": "diamond", "face": "(111)", "contact": "PdSn", "termination": null}, "name": "PdSn on diamond(111)", "semiconductor": "diamond", "semiconductor_face": "(111)", "contact": "PdSn", "contact_structure": "relaxed from COD 9008938", "contact_space_group": "Pnma", "spin": "none, so any magnetic order is left out", "terminating_element": null, "segregated_element": null, "method": "Periodic cells of alternating semiconductor and contact, each with two interfaces and its own orientation of the contact, which takes the strain. The learned potential PET-MAD chose each cell's endings and arrangement. Our DFT code then relaxed all but the semiconductor's middle in r²SCAN (PAW, 480 eV). A barrier joins r²SCAN's Fermi level to the bulk's HSE06 band edges through the electrostatic potential in that middle, with spin–orbit coupling in the valence edge. It and the interface energy are means of the cell's two interfaces. The interface energy is against the bulk semiconductor and the strained contact, whose strain energy is the learned potential's, at the chemical potentials given, which are in the middle of any range that is left free, and against the pure element for any added atoms. That with no reservoir has each cell at the potentials that favour it least, of those that the two crystals allow. A relaxation has settled once its forces are under 0.12 eV/Å and the next step promises under 0.03 eV, or once they are under 0.35 eV/Å and two steps have gained under 0.03 eV.", "check_against_measurements": {"summary": "This method failed its comparison with measurements on such contacts. Against published hole barriers of 38 contacts on bare or terminated diamond, it was 0.62 eV off (root mean square), and 0.31 eV too high on average. The difference between two contacts or terminations was 0.66 eV off, which ties with the 0.67 eV of predicting none. Compounds and interface energies are unchecked. That comparison came before terminated faces were made to keep their order, and a rerun of most of those cases was no better. The calculated gap is 5.30 eV, against a measured 5.47 (as quoted by Baumann and Nemanich, Journal of Applied Physics 83, 2072, 1998). So these values are this method's, and aren't known to be a real contact's.", "properties": {}}, "notes": ["every interface is clean and at 0 K; the search lets the outer 3 to 4 Å of each crystal mix, which for a reactive metal can take up most or all of the contact, as that may be only 11 Å thick", "the search is short and can miss the lowest arrangement, and the barriers have no image lowering or band bending", "the k-mesh is shifted to leave out the zone's centre, so states at a band's very edge aren't sampled; a negative barrier means that the Fermi level lies in the band, and its size is rough", "VASP supplied the band edges' small steps from the k-mesh to the true extrema, and the spin–orbit shift"], "electron_barrier_eV": 4.12, "hole_barrier_eV": 1.18, "hse06_band_gap_eV": 5.3, "interface_energy_J_per_m2": 4.14, "interface_energy_with_no_reservoir_J_per_m2": 4.51, "values_are": "means over the cells", "cells_without_a_result": 0, "barrier_standard_error_eV": 0.1, "barrier_standard_error_is": "from the 0.14 eV by which such a contact's cells usually scatter", "chemical_potentials_against_the_elements_eV": {"C": 0.0, "Pd": -0.57, "Sn": -0.57}, "cells": [{"contact_face": "(100)", "contact_strains_percent": [1.3, -3.8], "area_angstrom2": 49.4, "formula": "C180Pd20Sn24", "electron_barrier_eV": 4.13, "hole_barrier_eV": 1.16, "interface_energy_J_per_m2": 4.08, "k_mesh": [4, 4, 1], "largest_force_eV_per_angstrom": 0.323, "relaxation_settled": true, "thickest_mixed_layer_angstrom": 0.0, "contact_atoms": 44, "contact_atoms_over_3.6_angstrom_from_the_semiconductors": 36, "structure_from_the_learned_potential": {"lattice_angstrom": [[7.553, 0.0, 0.0], [-3.777, 6.541, 0.0], [3.24, -0.33, 39.023]], "species": ["Sn", "Sn", "Pd", "Pd", "Pd", "Pd", "Sn", "Sn", "Sn", "Sn", "C", "C", "C", "C", "C", "C", "C", "C", "C", "C", "C", "C", "C", "C", "C", "C", "C", "C", "C", "C", "C", "C", "C", "C", "C", "C", "C", "C", "C", "C", "C", "C", "C", "C", "C", "C", "C", "C", "C", "C", "C", "C", "C", "C", "C", "C", "C", "C", "C", "C", "C", "C", "C", "C", "C", "C", "C", "C", "C", "C", "C", "C", "C", "C", "C", "C", "C", "C", "C", "C", "C", "C", "C", "C", "C", "C", "C", "C", "C", "C", "C", "C", "C", "C", "C", "C", "C", "C", "C", "C", "C", "C", "C", "C", "C", "C", "C", "C", "C", "C", "C", "C", "C", "C", "C", "C", "C", "C", "C", "C", "C", "C", "C", "C", "C", "C", "C", "C", "C", "C", "C", "C", "C", "C", "C", "C", "C", "C", "C", "C", "C", "C", "C", "C", "C", "C", "C", "C", "C", "C", "C", "C", "C", "C", "C", "C", "C", "C", "C", "C", "C", "C", "C", "C", "C", "C", "C", "C", "C", "C", "C", "C", "C", "C", "C", "C", "C", "C", "C", "C", "C", "C", "C", "C", "C", "C", "C", "C", "C", "C", "Sn", "Sn", "Sn", "Sn", "Pd", "Pd", "Pd", "Pd", "Sn", "Sn", "Sn", "Sn", "Pd", "Pd", "Pd", "Pd", "Sn", "Sn", "Sn", "Sn", "Pd", "Pd", "Pd", "Pd", "Sn", "Sn", "Sn", "Sn", "Pd", "Pd", "Pd", "Pd", "Sn", "Sn"], "cartesian_positions_angstrom": [[0.422, 1.295, -15.453], [-1.361, 4.623, -15.433], [2.493, 2.641, -14.351], [0.872, 5.666, -14.281], [3.932, 5.456, -14.287], [5.786, 2.312, -14.193], [2.465, 0.189, -12.956], [0.445, 3.33, -12.563], [4.022, 3.542, -12.387], [6.242, 0.328, -12.405], [2.512, 0.008, -10.603], [0.007, 4.336, -10.534], [1.238, 2.209, -10.525], [2.541, 4.345, -10.517], [3.782, 2.204, -10.509], [5.019, 4.343, -10.509], [5.059, 0.01, -10.504], [7.522, 0.005, -10.485], [6.292, 2.166, -10.435], [-1.264, 5.082, -10.138], [3.776, 0.738, -10.121], [1.249, 0.738, -10.116], [1.275, 5.078, -10.088], [2.512, 2.908, -10.044], [3.77, 5.087, -10.032], [-0.007, 2.901, -9.994], [5.041, 2.899, -10.005], [6.294, 0.731, -9.943], [-1.259, 5.086, -8.489], [3.775, 0.732, -8.483], [1.254, 0.727, -8.48], [1.257, 5.08, -8.465], [2.509, 2.907, -8.458], [3.776, 5.096, -8.452], [-0.004, 2.91, -8.432], [5.035, 2.902, -8.442], [6.292, 0.729, -8.412], [-2.514, 5.814, -7.972], [-0.004, 5.815, -7.981], [2.513, 1.452, -7.975], [-1.266, 3.638, -7.95], [1.26, 3.635, -7.947], [3.773, 3.636, -7.953], [2.513, 5.808, -7.941], [5.028, 1.454, -7.936], [0.002, 1.454, -7.94], [-2.515, 5.814, -6.416], [-1.258, 3.641, -6.41], [2.519, 1.45, -6.417], [1.255, 3.64, -6.41], [-0.001, 5.815, -6.417], [3.775, 3.638, -6.411], [5.028, 1.452, -6.404], [2.518, 5.811, -6.402], [0.004, 1.454, -6.405], [2.516, -0.002, -5.904], [-0.001, 4.363, -5.896], [5.034, 4.364, -5.896], [-3.772, 6.542, -5.896], [6.292, 2.184, -5.897], [3.775, 2.183, -5.897], [1.262, 2.184, -5.899], [1.256, 6.541, -5.895], [2.514, 4.358, -5.896], [-1.259, 6.54, -4.363], [-2.518, 4.362, -4.356], [6.298, 2.18, -4.356], [3.778, 2.181, -4.359], [0.002, 4.364, -4.357], [1.264, 2.183, -4.36], [5.036, -0.004, -4.354], [-3.773, 6.539, -4.362], [2.52, 4.365, -4.361], [5.037, 2.91, -3.85], [3.778, 5.088, -3.852], [6.299, 0.722, -3.849], [0.004, 2.908, -3.843], [-1.26, 5.085, -3.851], [1.26, 0.73, -3.855], [2.521, 2.912, -3.845], [1.262, 5.085, -3.847], [3.775, 0.727, -3.85], [5.036, 2.907, -2.313], [3.777, 5.088, -2.313], [6.294, 0.727, -2.313], [0.0, 2.907, -2.313], [-1.259, 5.088, -2.313], [1.259, 0.727, -2.313], [2.518, 2.907, -2.313], [1.259, 5.088, -2.313], [3.777, 0.727, -2.313], [-1.259, 3.634, -1.799], [-2.518, 5.814, -1.799], [0.0, 1.454, -1.799], [1.259, 3.634, -1.799], [0.0, 5.814, -1.799], [2.518, 1.454, -1.799], [3.777, 3.634, -1.799], [2.518, 5.814, -1.799], [5.036, 1.454, -1.799], [-1.259, 3.634, -0.257], [-2.518, 5.814, -0.257], [0.0, 1.454, -0.257], [1.259, 3.634, -0.257], [0.0, 5.814, -0.257], [2.518, 1.454, -0.257], [3.777, 3.634, -0.257], [2.518, 5.814, -0.257], [5.036, 1.454, -0.257], [0.0, 4.361, 0.257], [-1.259, 6.541, 0.257], [1.259, 2.18, 0.257], [2.518, 4.361, 0.257], [1.259, 6.541, 0.257], [3.777, 2.18, 0.257], [5.036, 4.361, 0.257], [0.0, 0.0, 0.257], [-1.259, 2.18, 0.257], [0.0, 4.361, 1.799], [-1.259, 6.541, 1.799], [1.259, 2.18, 1.799], [2.518, 4.361, 1.799], [1.259, 6.541, 1.799], [3.777, 2.18, 1.799], [5.036, 4.361, 1.799], [0.0, 0.0, 1.799], [-1.259, 2.18, 1.799], [1.259, 5.088, 2.313], [3.777, 0.727, 2.313], [2.518, 2.907, 2.313], [3.777, 5.088, 2.313], [6.294, 0.727, 2.313], [5.036, 2.907, 2.313], [-1.259, 5.088, 2.313], [1.259, 0.727, 2.313], [0.0, 2.907, 2.313], [1.256, 5.088, 3.847], [3.77, 0.726, 3.846], [2.511, 2.9, 3.851], [3.774, 5.091, 3.853], [6.294, 0.722, 3.854], [5.035, 2.904, 3.853], [-1.262, 5.08, 3.847], [1.259, 0.728, 3.85], [-0.001, 2.903, 3.851], [2.51, 5.812, 4.368], [-1.255, 3.634, 4.363], [-2.51, 5.816, 4.359], [3.769, 3.63, 4.364], [1.253, 3.639, 4.37], [-0.001, 1.453, 4.368], [2.52, 1.445, 4.37], [-0.008, 5.813, 4.369], [5.031, 1.443, 4.37], [-1.265, 3.634, 5.895], [-2.514, 5.817, 5.905], [3.772, 3.625, 5.918], [2.508, 5.809, 5.913], [1.253, 3.635, 5.912], [-0.002, 1.449, 5.91], [2.516, 1.45, 5.92], [5.026, 1.451, 5.931], [-0.008, 5.81, 5.93], [-2.518, 4.358, 6.378], [3.772, 6.535, 6.399], [2.509, 4.352, 6.402], [-1.262, 2.183, 6.408], [1.261, 2.182, 6.414], [-0.006, 4.353, 6.429], [3.766, 2.177, 6.44], [2.516, 0.004, 6.444], [5.028, -0.003, 6.445], [-2.531, 4.366, 7.898], [-3.782, 6.534, 7.953], [2.513, 4.362, 7.956], [1.249, 2.189, 7.99], [-1.263, 2.184, 7.981], [-0.017, 4.34, 8.043], [3.761, 2.195, 8.062], [-1.28, 6.541, 8.072], [1.251, 6.535, 8.082], [3.779, 5.082, 8.391], [5.036, 2.932, 8.433], [1.225, 0.738, 8.463], [-1.292, 5.069, 8.468], [-0.007, 2.876, 8.464], [6.304, 0.728, 8.457], [1.262, 5.067, 8.487], [2.497, 2.932, 8.474], [3.763, 0.735, 8.551], [-2.145, 4.189, 10.365], [-0.045, 1.174, 10.344], [1.914, 4.169, 10.515], [3.647, 0.853, 10.919], [5.901, 2.214, 12.244], [3.919, 5.573, 12.148], [-0.302, 4.964, 12.238], [1.5, 2.046, 12.307], [1.715, 6.384, 13.39], [3.702, 3.17, 13.407], [-0.088, 3.139, 14.242], [-1.937, 6.423, 14.005], [3.333, 5.149, 15.258], [5.226, 1.831, 15.304], [0.207, 5.56, 15.426], [2.176, 2.2, 15.39], [-0.082, 0.952, 16.55], [-2.003, 4.24, 16.532], [1.808, 4.229, 17.256], [3.686, 0.974, 17.321], [4.056, 5.517, 18.45], [5.924, 2.275, 18.434], [-0.431, 5.107, 18.53], [1.442, 1.87, 18.542], [1.8, 6.417, 19.653], [3.694, 3.147, 19.725], [-0.088, 3.137, 20.442], [-1.95, 6.444, 20.434], [3.349, 5.194, 21.554], [5.266, 1.802, 21.585], [0.291, 5.521, 21.675], [2.133, 2.277, 21.717], [-0.111, 0.938, 22.975], [-1.966, 4.235, 22.742]]}, "structure_relaxed_in_r2scan": {"lattice_angstrom": [[7.553, 0.0, 0.0], [-3.777, 6.541, 0.0], [3.226, -0.302, 38.955]], "species": ["Sn", "Sn", "Pd", "Pd", "Pd", "Pd", "Sn", "Sn", "Sn", "Sn", "C", "C", "C", "C", "C", "C", "C", "C", "C", "C", "C", "C", "C", "C", "C", "C", "C", "C", "C", "C", "C", "C", "C", "C", "C", "C", "C", "C", "C", "C", "C", "C", "C", "C", "C", "C", "C", "C", "C", "C", "C", "C", "C", "C", "C", "C", "C", "C", "C", "C", "C", "C", "C", "C", "C", "C", "C", "C", "C", "C", "C", "C", "C", "C", "C", "C", "C", "C", "C", "C", "C", "C", "C", "C", "C", "C", "C", "C", "C", "C", "C", "C", "C", "C", "C", "C", "C", "C", "C", "C", "C", "C", "C", "C", "C", "C", "C", "C", "C", "C", "C", "C", "C", "C", "C", "C", "C", "C", "C", "C", "C", "C", "C", "C", "C", "C", "C", "C", "C", "C", "C", "C", "C", "C", "C", "C", "C", "C", "C", "C", "C", "C", "C", "C", "C", "C", "C", "C", "C", "C", "C", "C", "C", "C", "C", "C", "C", "C", "C", "C", "C", "C", "C", "C", "C", "C", "C", "C", "C", "C", "C", "C", "C", "C", "C", "C", "C", "C", "C", "C", "C", "C", "C", "C", "C", "C", "C", "C", "C", "C", "Sn", "Sn", "Sn", "Sn", "Pd", "Pd", "Pd", "Pd", "Sn", "Sn", "Sn", "Sn", "Pd", "Pd", "Pd", "Pd", "Sn", "Sn", "Sn", "Sn", "Pd", "Pd", "Pd", "Pd", "Sn", "Sn", "Sn", "Sn", "Pd", "Pd", "Pd", "Pd", "Sn", "Sn"], "cartesian_positions_angstrom": [[0.465, 1.251, -15.436], [-1.334, 4.514, -15.384], [2.589, 2.527, -14.35], [0.888, 5.623, -14.288], [3.952, 5.395, -14.32], [5.827, 2.177, -14.101], [2.467, 0.105, -13.014], [0.55, 3.302, -12.575], [4.012, 3.546, -12.372], [6.309, 0.164, -12.42], [2.514, 0.007, -10.619], [0.012, 4.339, -10.54], [1.242, 2.204, -10.527], [2.544, 4.35, -10.53], [3.779, 2.202, -10.514], [5.021, 4.353, -10.514], [5.062, 0.002, -10.52], [7.526, 0.01, -10.504], [6.294, 2.179, -10.378], [-1.257, 5.084, -10.15], [3.783, 0.733, -10.14], [1.252, 0.736, -10.127], [1.276, 5.078, -10.088], [2.512, 2.911, -10.042], [3.773, 5.095, -10.026], [-0.004, 2.907, -10.01], [5.04, 2.905, -10.021], [6.29, 0.734, -9.967], [-1.258, 5.086, -8.51], [3.778, 0.722, -8.505], [1.264, 0.732, -8.501], [1.259, 5.09, -8.488], [2.515, 2.9, -8.472], [3.786, 5.091, -8.47], [0.008, 2.905, -8.443], [5.038, 2.908, -8.445], [6.292, 0.725, -8.43], [-2.509, 5.821, -7.988], [-0.005, 5.813, -7.996], [2.523, 1.447, -7.986], [-1.253, 3.637, -7.969], [1.266, 3.641, -7.965], [3.773, 3.636, -7.964], [2.522, 5.805, -7.96], [5.03, 1.454, -7.961], [0.004, 1.45, -7.957], [-2.517, 5.815, -6.43], [-1.258, 3.637, -6.423], [2.521, 1.45, -6.43], [1.261, 3.636, -6.42], [-0.001, 5.817, -6.432], [3.776, 3.638, -6.419], [5.027, 1.453, -6.418], [2.519, 5.807, -6.418], [0.009, 1.452, -6.418], [2.516, -0.001, -5.918], [-0.0, 4.364, -5.914], [5.039, 4.362, -5.912], [-3.775, 6.542, -5.909], [6.296, 2.179, -5.913], [3.774, 2.184, -5.908], [1.265, 2.18, -5.909], [1.26, 6.54, -5.913], [2.518, 4.358, -5.902], [-1.256, 6.54, -4.373], [-2.518, 4.364, -4.369], [6.291, 2.182, -4.369], [3.775, 2.18, -4.367], [-0.0, 4.36, -4.369], [1.256, 2.178, -4.367], [5.035, -0.0, -4.37], [-3.776, 6.54, -4.366], [2.516, 4.358, -4.362], [5.033, 2.911, -3.855], [3.776, 5.086, -3.855], [6.294, 0.728, -3.855], [-0.003, 2.907, -3.853], [-1.259, 5.087, -3.855], [1.261, 0.723, -3.855], [2.515, 2.904, -3.853], [1.258, 5.088, -3.855], [3.778, 0.727, -3.854], [5.036, 2.907, -2.313], [3.777, 5.088, -2.313], [6.294, 0.727, -2.313], [0.0, 2.907, -2.313], [-1.259, 5.088, -2.313], [1.259, 0.727, -2.313], [2.518, 2.907, -2.313], [1.259, 5.088, -2.313], [3.777, 0.727, -2.313], [-1.259, 3.634, -1.799], [-2.518, 5.814, -1.799], [0.0, 1.454, -1.799], [1.259, 3.634, -1.799], [0.0, 5.814, -1.799], [2.518, 1.454, -1.799], [3.777, 3.634, -1.799], [2.518, 5.814, -1.799], [5.036, 1.454, -1.799], [-1.259, 3.634, -0.257], [-2.518, 5.814, -0.257], [0.0, 1.454, -0.257], [1.259, 3.634, -0.257], [0.0, 5.814, -0.257], [2.518, 1.454, -0.257], [3.777, 3.634, -0.257], [2.518, 5.814, -0.257], [5.036, 1.454, -0.257], [0.0, 4.361, 0.257], [-1.259, 6.541, 0.257], [1.259, 2.18, 0.257], [2.518, 4.361, 0.257], [1.259, 6.541, 0.257], [3.777, 2.18, 0.257], [5.036, 4.361, 0.257], [0.0, 0.0, 0.257], [-1.259, 2.18, 0.257], [0.0, 4.361, 1.799], [-1.259, 6.541, 1.799], [1.259, 2.18, 1.799], [2.518, 4.361, 1.799], [1.259, 6.541, 1.799], [3.777, 2.18, 1.799], [5.036, 4.361, 1.799], [0.0, 0.0, 1.799], [-1.259, 2.18, 1.799], [1.259, 5.088, 2.313], [3.777, 0.727, 2.313], [2.518, 2.907, 2.313], [3.777, 5.088, 2.313], [6.294, 0.727, 2.313], [5.036, 2.907, 2.313], [-1.259, 5.088, 2.313], [1.259, 0.727, 2.313], [0.0, 2.907, 2.313], [1.257, 5.087, 3.856], [3.777, 0.722, 3.858], [2.515, 2.904, 3.855], [3.779, 5.086, 3.856], [6.294, 0.725, 3.854], [5.038, 2.905, 3.856], [-1.256, 5.089, 3.854], [1.259, 0.729, 3.853], [0.001, 2.907, 3.849], [2.514, 5.814, 4.362], [-1.252, 3.635, 4.363], [-2.512, 5.82, 4.36], [3.775, 3.627, 4.363], [1.255, 3.633, 4.366], [-0.001, 1.455, 4.362], [2.521, 1.449, 4.371], [0.001, 5.813, 4.378], [5.033, 1.449, 4.371], [-1.255, 3.632, 5.904], [-2.513, 5.82, 5.903], [3.775, 3.629, 5.906], [2.515, 5.815, 5.912], [1.252, 3.637, 5.91], [0.001, 1.459, 5.907], [2.52, 1.45, 5.928], [5.029, 1.45, 5.928], [0.002, 5.819, 5.939], [-2.516, 4.364, 6.375], [3.777, 6.542, 6.389], [2.514, 4.359, 6.392], [-1.264, 2.179, 6.414], [1.263, 2.184, 6.416], [-0.002, 4.364, 6.436], [3.772, 2.177, 6.445], [2.521, 0.001, 6.45], [5.033, -0.0, 6.454], [-2.523, 4.364, 7.91], [-3.777, 6.534, 7.966], [2.525, 4.365, 7.957], [1.258, 2.186, 7.986], [-1.261, 2.186, 7.972], [-0.002, 4.351, 8.035], [3.768, 2.194, 8.071], [-1.265, 6.541, 8.082], [1.257, 6.54, 8.09], [3.782, 5.087, 8.323], [5.04, 2.933, 8.446], [1.239, 0.735, 8.455], [-1.282, 5.067, 8.466], [-0.002, 2.885, 8.468], [6.306, 0.733, 8.452], [1.277, 5.068, 8.484], [2.501, 2.934, 8.466], [3.771, 0.738, 8.566], [-2.043, 4.073, 10.378], [-0.043, 1.215, 10.299], [1.895, 4.102, 10.52], [3.708, 0.814, 10.958], [5.95, 2.159, 12.26], [3.972, 5.528, 12.029], [-0.273, 4.952, 12.232], [1.534, 1.95, 12.286], [1.798, 6.315, 13.381], [3.717, 3.119, 13.334], [-0.036, 3.085, 14.212], [-1.918, 6.361, 13.994], [3.376, 5.046, 15.236], [5.238, 1.813, 15.248], [0.245, 5.498, 15.384], [2.2, 2.16, 15.371], [-0.078, 0.888, 16.489], [-1.97, 4.194, 16.522], [1.807, 4.178, 17.234], [3.72, 0.92, 17.268], [4.069, 5.488, 18.408], [5.974, 2.209, 18.382], [-0.421, 5.072, 18.517], [1.476, 1.793, 18.487], [1.83, 6.366, 19.63], [3.747, 3.094, 19.663], [-0.038, 3.086, 20.381], [-1.922, 6.397, 20.401], [3.367, 5.114, 21.505], [5.298, 1.771, 21.534], [0.314, 5.47, 21.648], [2.173, 2.242, 21.667], [-0.064, 0.888, 22.887], [-1.959, 4.182, 22.691]]}}, {"contact_face": "(001)", "contact_strains_percent": [6.7, -3.8], "area_angstrom2": 49.4, "formula": "C162Pd16Sn20", "electron_barrier_eV": 4.11, "hole_barrier_eV": 1.19, "interface_energy_J_per_m2": 4.2, "k_mesh": [4, 4, 1], "largest_force_eV_per_angstrom": 0.237, "relaxation_settled": true, "thickest_mixed_layer_angstrom": 0.0, "contact_atoms": 36, "contact_atoms_over_3.6_angstrom_from_the_semiconductors": 28, "structure_from_the_learned_potential": {"lattice_angstrom": [[7.553, 0.0, 0.0], [-3.777, 6.541, 0.0], [-1.062, -1.27, 34.125]], "species": ["Sn", "Sn", "Pd", "Pd", "Pd", "Pd", "Sn", "Sn", "Sn", "Sn", "C", "C", "C", "C", "C", "C", "C", "C", "C", "C", "C", "C", "C", "C", "C", "C", "C", "C", "C", "C", "C", "C", "C", "C", "C", "C", "C", "C", "C", "C", "C", "C", "C", "C", "C", "C", "C", "C", "C", "C", "C", "C", "C", "C", "C", "C", "C", "C", "C", "C", "C", "C", "C", "C", "C", "C", "C", "C", "C", "C", "C", "C", "C", "C", "C", "C", "C", "C", "C", "C", "C", "C", "C", "C", "C", "C", "C", "C", "C", "C", "C", "C", "C", "C", "C", "C", "C", "C", "C", "C", "C", "C", "C", "C", "C", "C", "C", "C", "C", "C", "C", "C", "C", "C", "C", "C", "C", "C", "C", "C", "C", "C", "C", "C", "C", "C", "C", "C", "C", "C", "C", "C", "C", "C", "C", "C", "C", "C", "C", "C", "C", "C", "C", "C", "C", "C", "C", "C", "C", "C", "C", "C", "C", "C", "C", "C", "C", "C", "C", "C", "C", "C", "C", "C", "C", "C", "C", "C", "C", "C", "C", "C", "Sn", "Sn", "Sn", "Sn", "Pd", "Pd", "Pd", "Pd", "Sn", "Sn", "Sn", "Sn", "Pd", "Pd", "Pd", "Pd", "Sn", "Sn", "Sn", "Sn", "Pd", "Pd", "Pd", "Pd", "Sn", "Sn"], "cartesian_positions_angstrom": [[3.116, 0.326, -13.304], [1.606, 3.842, -13.168], [0.523, 1.301, -12.443], [-1.172, 4.176, -12.442], [1.728, 6.428, -12.08], [3.892, 2.616, -12.072], [3.99, 5.204, -11.031], [6.136, 2.094, -10.471], [2.107, 1.696, -10.338], [0.008, 5.352, -10.346], [3.792, 5.096, -8.579], [6.295, 0.751, -8.482], [5.059, 2.894, -8.483], [-0.014, 2.899, -8.456], [1.234, 5.091, -8.459], [2.506, 2.885, -8.453], [-1.23, 5.096, -8.435], [1.278, 0.752, -8.434], [3.762, 0.718, -8.386], [2.521, 5.822, -8.107], [3.787, 3.632, -8.109], [-2.508, 5.822, -8.06], [1.247, 3.628, -8.027], [-0.001, 1.462, -7.994], [5.036, 1.453, -7.995], [-1.253, 3.632, -7.997], [2.523, 1.452, -7.898], [0.002, 5.819, -7.898], [2.523, 5.811, -6.45], [3.775, 3.64, -6.453], [-2.513, 5.813, -6.439], [-0.0, 1.445, -6.412], [1.255, 3.631, -6.426], [-1.261, 3.628, -6.413], [5.029, 1.453, -6.41], [2.521, 1.452, -6.379], [0.003, 5.814, -6.378], [2.519, 4.36, -5.935], [-2.523, 4.362, -5.93], [7.555, -0.014, -5.924], [3.776, 2.19, -5.905], [-1.259, 2.173, -5.908], [5.045, -0.002, -5.909], [0.0, 4.355, -5.9], [1.257, 2.18, -5.904], [-1.259, 6.537, -5.89], [2.52, 4.363, -4.376], [5.033, 4.361, -4.375], [3.778, 6.535, -4.369], [6.29, 2.178, -4.365], [3.781, 2.185, -4.362], [5.045, -0.001, -4.363], [0.003, 4.348, -4.36], [1.258, 2.184, -4.365], [-1.266, 6.534, -4.356], [5.035, 2.911, -3.851], [3.777, 5.084, -3.855], [6.299, 0.725, -3.848], [-0.001, 2.898, -3.846], [-1.258, 5.079, -3.85], [1.256, 0.728, -3.849], [2.519, 2.912, -3.856], [1.262, 5.084, -3.855], [3.777, 0.725, -3.853], [5.036, 2.907, -2.313], [3.777, 5.088, -2.313], [6.294, 0.727, -2.313], [0.0, 2.907, -2.313], [-1.259, 5.088, -2.313], [1.259, 0.727, -2.313], [2.518, 2.907, -2.313], [1.259, 5.088, -2.313], [3.777, 0.727, -2.313], [-1.259, 3.634, -1.799], [-2.518, 5.814, -1.799], [0.0, 1.454, -1.799], [1.259, 3.634, -1.799], [0.0, 5.814, -1.799], [2.518, 1.454, -1.799], [3.777, 3.634, -1.799], [2.518, 5.814, -1.799], [5.036, 1.454, -1.799], [-1.259, 3.634, -0.257], [-2.518, 5.814, -0.257], [0.0, 1.454, -0.257], [1.259, 3.634, -0.257], [0.0, 5.814, -0.257], [2.518, 1.454, -0.257], [3.777, 3.634, -0.257], [2.518, 5.814, -0.257], [5.036, 1.454, -0.257], [0.0, 4.361, 0.257], [-1.259, 6.541, 0.257], [1.259, 2.18, 0.257], [2.518, 4.361, 0.257], [1.259, 6.541, 0.257], [3.777, 2.18, 0.257], [5.036, 4.361, 0.257], [0.0, 0.0, 0.257], [-1.259, 2.18, 0.257], [0.0, 4.361, 1.799], [-1.259, 6.541, 1.799], [1.259, 2.18, 1.799], [2.518, 4.361, 1.799], [1.259, 6.541, 1.799], [3.777, 2.18, 1.799], [5.036, 4.361, 1.799], [0.0, 0.0, 1.799], [-1.259, 2.18, 1.799], [1.259, 5.088, 2.313], [3.777, 0.727, 2.313], [2.518, 2.907, 2.313], [3.777, 5.088, 2.313], [6.294, 0.727, 2.313], [5.036, 2.907, 2.313], [-1.259, 5.088, 2.313], [1.259, 0.727, 2.313], [0.0, 2.907, 2.313], [1.26, 5.089, 3.852], [3.78, 0.724, 3.852], [2.516, 2.898, 3.856], [3.786, 5.086, 3.85], [6.3, 0.728, 3.851], [5.037, 2.912, 3.844], [-1.259, 5.089, 3.85], [1.263, 0.725, 3.856], [0.004, 2.903, 3.847], [5.038, 1.46, 4.355], [2.528, 5.815, 4.354], [3.776, 3.63, 4.355], [-1.253, 3.633, 4.354], [1.257, 3.629, 4.36], [-0.005, 5.813, 4.366], [0.008, 1.451, 4.367], [-2.513, 5.818, 4.37], [2.518, 1.446, 4.37], [2.518, 5.818, 5.89], [5.037, 1.462, 5.896], [3.778, 3.629, 5.894], [-1.252, 3.629, 5.895], [1.259, 3.624, 5.904], [-0.001, 5.817, 5.908], [0.01, 1.45, 5.922], [-2.51, 5.813, 5.926], [2.52, 1.451, 5.93], [2.518, 4.361, 6.373], [5.036, 0.004, 6.371], [-2.511, 4.352, 6.409], [0.002, 4.362, 6.4], [3.781, 2.182, 6.419], [-1.252, 2.178, 6.406], [0.004, -0.004, 6.427], [-1.256, 6.54, 6.442], [1.263, 2.174, 6.446], [2.515, 4.368, 7.893], [5.036, -0.005, 7.891], [-2.516, 4.359, 7.989], [-0.001, 4.364, 7.98], [6.288, 2.188, 7.985], [3.792, 2.19, 8.016], [3.768, 6.538, 8.05], [-1.261, 6.539, 8.097], [1.25, 2.183, 8.098], [1.272, 5.096, 8.382], [3.759, 5.067, 8.432], [6.267, 0.725, 8.425], [2.531, 2.931, 8.444], [5.051, 2.92, 8.454], [3.805, 0.728, 8.452], [-1.256, 5.067, 8.475], [-0.022, 2.922, 8.475], [1.245, 0.722, 8.58], [2.949, 4.117, 10.331], [5.037, 0.474, 10.343], [-1.067, 3.737, 10.462], [1.063, 0.622, 11.03], [-0.452, 5.933, 12.083], [1.168, 3.213, 12.076], [6.226, 1.66, 12.432], [4.536, 4.503, 12.439], [3.443, 1.975, 13.169], [1.946, 5.508, 13.298], [-1.553, 5.575, 14.505], [0.341, 2.51, 14.5], [5.221, 2.956, 14.987], [3.495, 6.492, 15.181], [2.483, 1.423, 15.838], [0.716, 4.846, 15.871], [3.251, 4.047, 16.446], [5.113, 0.848, 16.642], [-1.128, 3.705, 17.481], [0.737, 0.504, 17.685], [-0.503, 6.245, 18.254], [1.5, 3.126, 18.288], [4.272, 4.6, 18.951], [6.314, 1.592, 19.137], [3.644, 2.043, 19.626], [1.764, 5.513, 19.62]]}, "structure_relaxed_in_r2scan": {"lattice_angstrom": [[7.553, 0.0, 0.0], [-3.777, 6.541, 0.0], [-1.16, -1.296, 34.038]], "species": ["Sn", "Sn", "Pd", "Pd", "Pd", "Pd", "Sn", "Sn", "Sn", "Sn", "C", "C", "C", "C", "C", "C", "C", "C", "C", "C", "C", "C", "C", "C", "C", "C", "C", "C", "C", "C", "C", "C", "C", "C", "C", "C", "C", "C", "C", "C", "C", "C", "C", "C", "C", "C", "C", "C", "C", "C", "C", "C", "C", "C", "C", "C", "C", "C", "C", "C", "C", "C", "C", "C", "C", "C", "C", "C", "C", "C", "C", "C", "C", "C", "C", "C", "C", "C", "C", "C", "C", "C", "C", "C", "C", "C", "C", "C", "C", "C", "C", "C", "C", "C", "C", "C", "C", "C", "C", "C", "C", "C", "C", "C", "C", "C", "C", "C", "C", "C", "C", "C", "C", "C", "C", "C", "C", "C", "C", "C", "C", "C", "C", "C", "C", "C", "C", "C", "C", "C", "C", "C", "C", "C", "C", "C", "C", "C", "C", "C", "C", "C", "C", "C", "C", "C", "C", "C", "C", "C", "C", "C", "C", "C", "C", "C", "C", "C", "C", "C", "C", "C", "C", "C", "C", "C", "C", "C", "C", "C", "C", "C", "Sn", "Sn", "Sn", "Sn", "Pd", "Pd", "Pd", "Pd", "Sn", "Sn", "Sn", "Sn", "Pd", "Pd", "Pd", "Pd", "Sn", "Sn", "Sn", "Sn", "Pd", "Pd", "Pd", "Pd", "Sn", "Sn"], "cartesian_positions_angstrom": [[3.242, 0.397, -13.326], [1.574, 3.768, -13.167], [0.634, 1.111, -12.468], [-1.199, 4.331, -12.489], [1.754, 6.439, -11.956], [3.948, 2.634, -11.973], [3.982, 5.186, -11.029], [6.216, 2.137, -10.459], [2.084, 1.662, -10.33], [-0.043, 5.352, -10.329], [3.792, 5.092, -8.581], [6.294, 0.746, -8.483], [5.054, 2.893, -8.482], [-0.022, 2.892, -8.455], [1.231, 5.086, -8.456], [2.505, 2.881, -8.455], [-1.234, 5.088, -8.432], [1.274, 0.745, -8.43], [3.758, 0.714, -8.386], [2.517, 5.818, -8.12], [3.782, 3.628, -8.111], [-2.51, 5.817, -8.051], [1.245, 3.624, -8.028], [-0.001, 1.452, -7.98], [5.028, 1.446, -8.005], [-1.259, 3.63, -7.98], [2.523, 1.448, -7.899], [0.0, 5.818, -7.899], [2.518, 5.815, -6.457], [3.774, 3.636, -6.456], [-2.521, 5.813, -6.441], [-0.002, 1.452, -6.415], [1.254, 3.631, -6.429], [-1.262, 3.635, -6.414], [5.033, 1.452, -6.413], [2.521, 1.45, -6.377], [-0.002, 5.817, -6.377], [2.516, 4.363, -5.947], [-2.525, 4.362, -5.93], [7.55, -0.004, -5.933], [3.779, 2.186, -5.914], [-1.261, 2.181, -5.91], [5.04, -0.001, -5.914], [-0.001, 4.357, -5.902], [1.256, 2.181, -5.902], [-1.266, 6.537, -5.891], [2.517, 4.361, -4.378], [5.031, 4.362, -4.371], [3.773, 6.538, -4.375], [6.294, 2.18, -4.366], [3.78, 2.187, -4.367], [5.042, 0.002, -4.366], [-0.0, 4.356, -4.363], [1.254, 2.185, -4.362], [-1.265, 6.538, -4.36], [5.036, 2.908, -3.855], [3.773, 5.087, -3.861], [6.295, 0.728, -3.855], [-0.004, 2.907, -3.849], [-1.26, 5.087, -3.854], [1.255, 0.727, -3.855], [2.518, 2.909, -3.857], [1.258, 5.089, -3.859], [3.775, 0.728, -3.858], [5.036, 2.907, -2.313], [3.777, 5.088, -2.313], [6.294, 0.727, -2.313], [0.0, 2.907, -2.313], [-1.259, 5.088, -2.313], [1.259, 0.727, -2.313], [2.518, 2.907, -2.313], [1.259, 5.088, -2.313], [3.777, 0.727, -2.313], [-1.259, 3.634, -1.799], [-2.518, 5.814, -1.799], [0.0, 1.454, -1.799], [1.259, 3.634, -1.799], [0.0, 5.814, -1.799], [2.518, 1.454, -1.799], [3.777, 3.634, -1.799], [2.518, 5.814, -1.799], [5.036, 1.454, -1.799], [-1.259, 3.634, -0.257], [-2.518, 5.814, -0.257], [0.0, 1.454, -0.257], [1.259, 3.634, -0.257], [0.0, 5.814, -0.257], [2.518, 1.454, -0.257], [3.777, 3.634, -0.257], [2.518, 5.814, -0.257], [5.036, 1.454, -0.257], [0.0, 4.361, 0.257], [-1.259, 6.541, 0.257], [1.259, 2.18, 0.257], [2.518, 4.361, 0.257], [1.259, 6.541, 0.257], [3.777, 2.18, 0.257], [5.036, 4.361, 0.257], [0.0, 0.0, 0.257], [-1.259, 2.18, 0.257], [0.0, 4.361, 1.799], [-1.259, 6.541, 1.799], [1.259, 2.18, 1.799], [2.518, 4.361, 1.799], [1.259, 6.541, 1.799], [3.777, 2.18, 1.799], [5.036, 4.361, 1.799], [0.0, 0.0, 1.799], [-1.259, 2.18, 1.799], [1.259, 5.088, 2.313], [3.777, 0.727, 2.313], [2.518, 2.907, 2.313], [3.777, 5.088, 2.313], [6.294, 0.727, 2.313], [5.036, 2.907, 2.313], [-1.259, 5.088, 2.313], [1.259, 0.727, 2.313], [0.0, 2.907, 2.313], [1.261, 5.09, 3.858], [3.776, 0.725, 3.857], [2.521, 2.902, 3.858], [3.78, 5.088, 3.852], [6.298, 0.725, 3.856], [5.037, 2.909, 3.849], [-1.26, 5.087, 3.856], [1.262, 0.728, 3.86], [0.0, 2.903, 3.855], [5.035, 1.458, 4.36], [2.526, 5.815, 4.364], [3.781, 3.632, 4.363], [-1.257, 3.632, 4.363], [1.257, 3.627, 4.359], [-0.007, 5.814, 4.367], [0.005, 1.452, 4.374], [-2.516, 5.819, 4.374], [2.519, 1.45, 4.382], [2.526, 5.816, 5.896], [5.039, 1.457, 5.9], [3.782, 3.632, 5.901], [-1.254, 3.633, 5.908], [1.257, 3.626, 5.906], [-0.002, 5.811, 5.914], [0.007, 1.457, 5.931], [-2.513, 5.818, 5.933], [2.522, 1.451, 5.951], [2.516, 4.359, 6.376], [5.038, -0.002, 6.374], [-2.514, 4.361, 6.414], [0.005, 4.36, 6.412], [3.785, 2.184, 6.428], [-1.256, 2.181, 6.416], [0.005, 0.004, 6.438], [-1.256, 6.538, 6.454], [1.263, 2.179, 6.456], [2.516, 4.365, 7.899], [5.039, -0.006, 7.898], [-2.514, 4.36, 7.98], [0.011, 4.368, 8.002], [6.295, 2.182, 7.98], [3.794, 2.189, 8.027], [3.774, 6.538, 8.05], [-1.258, 6.536, 8.118], [1.256, 2.185, 8.112], [1.28, 5.098, 8.387], [3.765, 5.068, 8.428], [6.274, 0.725, 8.432], [2.532, 2.932, 8.454], [5.06, 2.92, 8.457], [3.806, 0.726, 8.454], [-1.256, 5.065, 8.481], [-0.018, 2.92, 8.48], [1.245, 0.722, 8.584], [2.958, 4.15, 10.329], [5.082, 0.463, 10.329], [-1.173, 3.677, 10.459], [1.057, 0.627, 11.031], [-0.487, 5.919, 11.957], [1.097, 3.181, 11.974], [6.243, 1.486, 12.487], [4.411, 4.704, 12.465], [3.471, 2.049, 13.168], [1.803, 5.42, 13.324], [-1.527, 5.658, 14.438], [0.319, 2.451, 14.447], [5.254, 3.085, 14.967], [3.473, 6.41, 15.088], [2.43, 1.454, 15.793], [0.591, 4.751, 15.849], [3.198, 4.049, 16.426], [5.08, 0.82, 16.462], [-1.193, 3.7, 17.578], [0.688, 0.47, 17.612], [-0.481, 6.31, 18.189], [1.457, 3.066, 18.246], [4.188, 4.65, 18.951], [6.186, 1.434, 19.072], [3.566, 2.067, 19.592], [1.635, 5.403, 19.6]]}}], "notes_on_the_results": {"notes": ["the search could add or remove atoms at the chemical potentials given, as if from a reservoir, and the interface energy includes what that gained; had the two crystals been their only source, with pure elements left over, the same cells would give 4.51 J/m², or less if those elements reacted in turn"]}, "run_times": ["structure search with the learned potential PET-MAD, 2 runs (198 to 224 atoms): 1,284 to 1,535 s each on 16 vCPUs (AMD EPYC, Intel Xeon).", "r²SCAN relaxation in our DFT code, 2 runs (198 to 224 atoms): 513 to 671 s each on 16 vCPUs (Intel Xeon).", "r²SCAN single point in our DFT code (224 atoms): 447 s on 16 vCPUs (AMD EPYC).", "r²SCAN single point in our DFT code (198 atoms): 179 s on 16 vCPUs (AMD EPYC)."]}